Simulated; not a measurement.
{"formula": "Mg2PdSn2", "space_group": "C2/m", "property": "plasma frequency and Fermi velocity", "method": {"name": "r²SCAN", "program": "The DFT code and BoltzTraP2 26.3.1", "known_error": "In our tests on 28 metals, its plasma frequencies missed the measured ones by 13% in the median and were mostly too high, most of all in the magnets Fe and FeSn, at 1.7 and 2.6 times the measured."}, "notes": ["BoltzTraP2 interpolated the bands from 2018 irreducible k-points. The sums over the Fermi surface are at 300 K, without spin–orbit coupling. The plasma frequency is Drude's, unscreened. All electrons are taken to have one mean free path λ, which isn't calculated. Correlations that make electrons heavier are left out.", "The remaining notes are on the crystal's structure and ground state.", "r²SCAN puts grey tin, the reference for Sn, about 0.1 eV per atom too far below white tin, the metal (against the real difference in Mehl et al., arXiv:2010.07168). So a metal's formation energy can be about 0.1 eV too high for each Sn atom, as our fit to measured intermetallics also finds, with a wide scatter. That changes its energy above the hull only where elemental Sn is a competing phase."], "caution": "The crystal's structure or ground state is in some doubt; see the notes after the results.", "values": {"plasma_frequency_eV": 4.35, "rms_fermi_velocity_1e5_m_per_s": 6.88, "resistivity_times_mean_free_path_1e-16_ohm_m2": 19.7, "lowest_plasma_frequency_eV": 3.23, "highest_plasma_frequency_eV": 5.48, "resistivity_times_mean_free_path_along_best_axis_1e-16_ohm_m2": 13.8, "resistivity_times_mean_free_path_along_worst_axis_1e-16_ohm_m2": 30.7}, "structure": {"cell": {"a": 9.77, "b": 4.196, "c": 11.406, "beta": 109.35}, "sites": [["Mg", "4i", -0.0241, 0, 0.3047], ["Mg", "4i", 0.185, 0, 0.1464], ["Pd", "4i", 0.3071, 0, 0.6828], ["Sn", "4i", 0.3401, 0, 0.449], ["Sn", "4i", 0.4559, 0, 0.1067]], "relaxed_in": "r²SCAN", "starting_structure": "a guess, made by putting other elements into a known structure and scaling its cell"}, "ground_state": {"method": "r²SCAN", "program": "dft", "energy_above_hull_meV_per_atom": 71, "magnetic_order": "none"}, "notes_on_the_results": {"notes": ["The plasma frequency is 5.48 eV along b, 4.03 at 10° from the normal to the ab plane and 3.23 at 10° from a, with a root mean square of 4.35. On their own k-mesh, these sums have 0.34 states per eV and atom at the Fermi level.", "The resistivity times λ is 13.8 × 10⁻¹⁶ Ω m² along b, 21.3 at 9° from the normal to the ab plane and 30.7 at 9° from a, with a harmonic mean of 19.7.", "The remaining notes are on the crystal's structure and ground state.", "The crystal's relaxation moved far from the starting structure.", "Another structure of this formula, one built by analogy with a form of Li₂PdSn₂, in space group I4_1/amd, lies 51 meV per atom below the crystal."]}, "run_times": {"this_property": ["r²SCAN single point with band energies, 8 runs (10 atoms, 240 k-points): from 7 s (bands at 111 k-points) to 51 s (bands at 1,009 k-points) on 16 vCPUs, summing to 4.2 min.", "BoltzTraP2, band interpolation and Boltzmann transport, 4 runs (10 atoms, 6 bands): from 7 s (111 irreducible k-points) to 23 s (2,018 irreducible k-points) on 4 vCPUs (Intel Xeon), summing to 50 s.", "Together these used 71 vCPU-minutes."]}}